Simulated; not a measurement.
{"formula": "CsCuHgCl4", "space_group": "P2_1/m", "property": "orbital make-up of the electronic states", "method": {"name": "r²SCAN+rVV10, with Löwdin's projections of the states", "program": "our DFT code", "known_error": "In our tests on 61 crystals, our DFT code and VASP agreed within 0.05 eV on a centre and 1 point on a share nine times in ten, but another choice of orbitals often changes a share by 10 to 60% of itself, and typically moves a centre by 0.1 eV, or by 0.3 for an early metal's d and 0.7 for a metal's p."}, "notes": ["Our DFT code projects the states on free atoms' orbitals, made orthogonal by Löwdin's method, and our own script averages over energy, so counts and shares are approximate.", "A shell's centre is the mean energy of the middle 80% of its filled states, over all its element's atoms, and its marks are the means around their 10% and 90% points. Its count includes its share of the bonds, so a formally empty shell has one too.", "Energies are from the valence-band top, and states are counted down to −12 eV, or −17 for Cs 5p, Hg 5d and Cl 3p. A shell may have gaps between its marks, so its centre is a mean and needn't be a level. Weight in a distant band can pull a mark far out, and the centre too.", "The shares of the highest filled and the lowest empty state are means over any states that are degenerate with them. Those within 0.3 eV can differ, since a flatter band nearby can outweigh that state.", "The empty d shell of Cs isn't projected on, so the other atoms' shares take in part of that weight.", "These states are calculated without spin–orbit coupling, which would split Cs 5p and Hg 5d.", "The remaining notes are on the crystal's structure and ground state.", "r²SCAN binds monovalent Cu in halides too weakly against divalent Cu and the metal, by 0.3 to 0.5 eV for each Cu atom in our tests against measurement. So it makes the real CuCl, CuBr and CuI unstable, and halides with less Cu too stable.", "r²SCAN+rVV10 puts Cu's and Ag's filled d levels too high, so such a compound's gap is typically 1 to 2 eV too narrow, and can close."], "caution": "Some of these results are doubtful; see the notes after them.", "structure": {"cell": {"a": 5.747, "b": 7.327, "c": 9.129, "beta": 105.63}, "sites": [["Cs", "2e", 0.2273, 0.25, 0.4184], ["Cu", "2e", 0.2073, 0.25, 0.8109], ["Hg", "2e", 0.6533, 0.25, 0.9377], ["Cl", "2e", 0.0881, 0.25, 0.0396], ["Cl", "2e", 0.8175, 0.25, 0.6473], ["Cl", "4f", 0.3519, 0.5274, 0.7793]], "relaxed_in": "r²SCAN+rVV10", "starting_structure": "a calculated one from the Alexandria database"}, "values": {"filled_shells": {"Cs 5p": {"electrons_per_atom": 6.0, "centre_eV": -7.1, "lower_mark_eV": -7.2, "upper_mark_eV": -6.6}, "Cu 3d": {"electrons_per_atom": 9.6, "centre_eV": -1.15, "lower_mark_eV": -3.2, "upper_mark_eV": -0.1}, "Hg 5d": {"electrons_per_atom": 10.0, "centre_eV": -6.15, "lower_mark_eV": -6.8, "upper_mark_eV": -4.6}, "Cl 3p": {"electrons_per_atom": 5.6, "centre_eV": -2.61, "lower_mark_eV": -4.7, "upper_mark_eV": -0.7}}, "shares_within_0.3_eV_of_the_valence_band_top_percent": {"Cu 3d": 61, "Cl 3p": 35, "Hg 5d": 1, "the rest": 3}, "shares_within_0.3_eV_of_the_conduction_band_bottom_percent": {"Cl 3p": 32, "Cu 3d": 14, "Hg 5d": 1, "the rest": 54}, "shares_of_the_highest_filled_state_percent": {"Cu 3d": 59, "Cl 3p": 36, "Hg 5d": 1, "the rest": 4}, "shares_of_the_lowest_empty_state_percent": {"Cl 3p": 28, "Cu 3d": 17, "Hg 5d": 1, "the rest": 55}}, "ground_state": {"method": "r²SCAN+rVV10", "program": "our DFT code", "energy_above_hull_meV_per_atom": 32, "magnetic_order": "none"}, "notes_on_the_results": {"notes": ["The highest energy at which Cs 5p holds most of the states is −6.92 eV, with no empty range between that and the next filled states.", "The rest of the states lies in shells that aren't named, such as most elements' outer s, or in no orbital, as between the atoms. At the conduction-band bottom it is so large that the named shells are a poor description. Most metals' empty p shells aren't projected on, so their neighbours' counts and shares take in part of that weight.", "The remaining notes are on the crystal's structure and ground state.", "The crystal's relaxation moved far from the starting structure."]}, "run_times": {"this_property": ["Our DFT code, r²SCAN+rVV10 single point with density of states (14 atoms, 60 k-points, 560-point k-mesh for the density of states): 46 s on 16 vCPUs (Intel Xeon)."]}}